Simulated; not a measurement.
{"material": "amorphous Y₀.₈Mg₀.₂O₁.₄ on 4H-SiC", "family": "amorphous insulators on GaN and silicon carbide", "design": {"channel": "4H-SiC", "host": "Y", "guest": "Mg", "share": 0.2, "nitrogen": 0}, "what": "one periodic stack of amorphous Y₀.₈Mg₀.₂O₁.₄ and 4H-SiC(0001), with two interfaces", "formula": "Mg8Y32C120H24O68Si120", "method": "Quenched from the melt with the learned potential PET-MAD, and partly relaxed in r²SCAN with the channel's inner planes held. The barriers use this stack's line-up, HSE06 edges for the channel, and dielectric-dependent PBE0 edges for the vibrating glass. The channel is two mirrored halves, whose backs are capped with hydrogen and face each other across a gap.", "check_against_measurements": {"summary": "Barriers for holes were compared with 18 photoemission values from three groups, mostly of simple oxides on GaN. A change of insulator within one group's values was 0.63 eV off, against 1.03 eV for predicting no change, but among the metal oxides alone it was hardly better than predicting no change. Barriers for electrons failed the same check (1.6 eV off, no better than no change), and oxynitrides, the interface's own dipole and the other properties are unchecked.", "properties": {"barrier for holes": {"bar": "missed, with an error in a change of 0.63 eV, where 0.5 was allowed and predicting no change gives 1.03", "least_change_taken_as_resolved": "0.65 eV"}}, "failed": {"barrier for electrons": "an error in a change of 1.63 eV, against a bar of 0.50 and 1.60 for predicting no change"}}, "caveats": ["The hybrid's gaps of these glasses can miss those of real films by about 2 eV either way. Silica's is 9.9 eV against a measured 8.9 (Afanas'ev and Stesmans, 2000), and MgO's barriers on GaN are 2.3 eV for holes and 0.1 for electrons, against a measured 1.2 and 2.8 (Supardan and colleagues, 2019)."], "caution": "Some of these results are doubtful; see the notes after them.", "quench_ps": 14.1, "barriers_ev": {"electrons": 0.634, "holes": 2.041}, "r2scan_gap_at_one_k_point_ev": 1.294, "largest_force_left_ev_angstrom": 0.084, "structure_from_learned_potential": {"lattice_angstrom": [[9.228, 5.328, 0.0], [-9.228, 5.328, 0.0], [0.0, 0.0, 45.229]], "sites_fractional": [["Si", 0.9966, 0.5013, 0.6049], ["Si", 0.1688, 0.8385, 0.6055], ["Si", 0.9986, 0.9985, 0.6069], ["Si", 0.1639, 0.3322, 0.6081], ["Si", 0.3278, 0.6672, 0.6058], ["Si", 0.3328, 0.172, 0.6073], ["Si", 0.4999, 0.5024, 0.6045], ["Si", 0.6604, 0.8302, 0.6061], ["Si", 0.4949, 0.9974, 0.6081], ["Si", 0.6627, 0.3375, 0.6065], ["Si", 0.8357, 0.6689, 0.6048], ["Si", 0.8312, 0.1673, 0.5982], ["C", 0.1633, 0.668, 0.5914], ["C", 0.3355, 0.0057, 0.5924], ["C", 0.1638, 0.1673, 0.5932], ["C", 0.3287, 0.4989, 0.5927], ["C", 0.4969, 0.8338, 0.5923], ["C", 0.4973, 0.3342, 0.5914], ["C", 0.6681, 0.6694, 0.5913], ["C", 0.8306, 0.9989, 0.5927], ["C", 0.6632, 0.167, 0.5934], ["C", 0.8307, 0.5002, 0.5914], ["C", 0.0003, 0.8357, 0.5915], ["C", 1.0, 0.3339, 0.5919], ["Si", 0.1662, 0.6674, 0.5501], ["Si", 0.3338, 0.0011, 0.5507], ["Si", 0.1668, 0.1669, 0.5509], ["Si", 0.3322, 0.4993, 0.5506], ["Si", 0.4988, 0.8331, 0.5505], ["Si", 0.4993, 0.3333, 0.5502], ["Si", 0.6668, 0.667, 0.55], ["Si", 0.833, 0.999, 0.5497], ["Si", 0.665, 0.1664, 0.55], ["Si", 0.8327, 0.5005, 0.55], ["Si", 0.0005, 0.8339, 0.5501], ["Si", 0.0011, 0.3339, 0.5495], ["C", 0.1667, 0.5, 0.5364], ["C", 0.3333, 0.8333, 0.5364], ["C", 0.1667, 1.0, 0.5364], ["C", 0.3333, 0.3333, 0.5364], ["C", 0.5, 0.6667, 0.5364], ["C", 0.5, 0.1667, 0.5364], ["C", 0.6667, 0.5, 0.5364], ["C", 0.8333, 0.8333, 0.5364], ["C", 0.6667, 1.0, 0.5364], ["C", 0.8333, 0.3333, 0.5364], ["C", 0.0, 0.6667, 0.5364], ["C", 0.0, 0.1667, 0.5364], ["Si", 0.1667, 0.5, 0.4946], ["Si", 0.3333, 0.8333, 0.4946], ["Si", 0.1667, 1.0, 0.4946], ["Si", 0.3333, 0.3333, 0.4946], ["Si", 0.5, 0.6667, 0.4946], ["Si", 0.5, 0.1667, 0.4946], ["Si", 0.6667, 0.5, 0.4946], ["Si", 0.8333, 0.8333, 0.4946], ["Si", 0.6667, 1.0, 0.4946], ["Si", 0.8333, 0.3333, 0.4946], ["Si", 0.0, 0.6667, 0.4946], ["Si", 0.0, 0.1667, 0.4946], ["C", 0.1667, 0.6667, 0.4806], ["C", 0.3333, 0.0, 0.4806], ["C", 0.1667, 0.1667, 0.4806], ["C", 0.3333, 0.5, 0.4806], ["C", 0.5, 0.8333, 0.4806], ["C", 0.5, 0.3333, 0.4806], ["C", 0.6667, 0.6667, 0.4806], ["C", 0.8333, 0.0, 0.4806], ["C", 0.6667, 0.1667, 0.4806], ["C", 0.8333, 0.5, 0.4806], ["C", 0.0, 0.8333, 0.4806], ["C", 0.0, 0.3333, 0.4806], ["Si", 0.1667, 0.6667, 0.4389], ["Si", 0.3333, 0.0, 0.4389], ["Si", 0.1667, 0.1667, 0.4389], ["Si", 0.3333, 0.5, 0.4389], ["Si", 0.5, 0.8333, 0.4389], ["Si", 0.5, 0.3333, 0.4389], ["Si", 0.6667, 0.6667, 0.4389], ["Si", 0.8333, 0.0, 0.4389], ["Si", 0.6667, 0.1667, 0.4389], ["Si", 0.8333, 0.5, 0.4389], ["Si", 0.0, 0.8333, 0.4389], ["Si", 0.0, 0.3333, 0.4389], ["C", 1.0, 0.5, 0.4251], ["C", 0.1667, 0.8333, 0.4251], ["C", 0.0, 0.0, 0.4251], ["C", 0.1667, 0.3333, 0.4251], ["C", 0.3333, 0.6667, 0.4251], ["C", 0.3333, 0.1667, 0.4251], ["C", 0.5, 0.5, 0.4251], ["C", 0.6667, 0.8333, 0.4251], ["C", 0.5, 1.0, 0.4251], ["C", 0.6667, 0.3333, 0.4251], ["C", 0.8333, 0.6667, 0.4251], ["C", 0.8333, 0.1667, 0.4251], ["Si", 1.0, 0.5, 0.3832], ["Si", 0.1667, 0.8333, 0.3832], ["Si", 0.0, 0.0, 0.3832], ["Si", 0.1667, 0.3333, 0.3832], ["Si", 0.3333, 0.6667, 0.3832], ["Si", 0.3333, 0.1667, 0.3832], ["Si", 0.5, 0.5, 0.3832], ["Si", 0.6667, 0.8333, 0.3832], ["Si", 0.5, 1.0, 0.3832], ["Si", 0.6667, 0.3333, 0.3832], ["Si", 0.8333, 0.6667, 0.3832], ["Si", 0.8333, 0.1667, 0.3832], ["C", 0.1667, 0.6667, 0.3693], ["C", 0.3333, 0.0, 0.3693], ["C", 0.1667, 0.1667, 0.3693], ["C", 0.3333, 0.5, 0.3693], ["C", 0.5, 0.8333, 0.3693], ["C", 0.5, 0.3333, 0.3693], ["C", 0.6667, 0.6667, 0.3693], ["C", 0.8333, 0.0, 0.3693], ["C", 0.6667, 0.1667, 0.3693], ["C", 0.8333, 0.5, 0.3693], ["C", 0.0, 0.8333, 0.3693], ["C", 0.0, 0.3333, 0.3693], ["H", 0.1667, 0.6667, 0.3456], ["H", 0.3333, 0.0, 0.3456], ["H", 0.1667, 0.1667, 0.3456], ["H", 0.3333, 0.5, 0.3456], ["H", 0.5, 0.8333, 0.3456], ["H", 0.5, 0.3333, 0.3456], ["H", 0.6667, 0.6667, 0.3456], ["H", 0.8333, 0.0, 0.3456], ["H", 0.6667, 0.1667, 0.3456], ["H", 0.8333, 0.5, 0.3456], ["H", 0.0, 0.8333, 0.3456], ["H", 0.0, 0.3333, 0.3456], ["Si", 0.9993, 0.4993, 0.9994], ["Si", 0.1647, 0.832, 0.0001], ["Si", 0.0015, 0.9993, 0.9996], ["Si", 0.1661, 0.3372, 0.001], ["Si", 0.3372, 0.6756, 0.9998], ["Si", 0.3334, 0.169, 0.9991], ["Si", 0.4976, 0.5028, 0.9985], ["Si", 0.6726, 0.8316, 0.0007], ["Si", 0.4995, 0.0035, 0.9992], ["Si", 0.6638, 0.3337, 0.0002], ["Si", 0.8333, 0.6624, 0.999], ["Si", 0.8337, 0.1644, 0.9994], ["C", 0.1662, 0.6663, 0.0136], ["C", 0.3322, 0.001, 0.0133], ["C", 0.1669, 0.1682, 0.0132], ["C", 0.3339, 0.505, 0.0135], ["C", 0.5054, 0.8383, 0.0134], ["C", 0.4981, 0.3355, 0.0133], ["C", 0.6668, 0.6633, 0.0136], ["C", 0.8361, 0.0006, 0.0138], ["C", 0.6673, 0.1676, 0.0131], ["C", 0.8331, 0.498, 0.0137], ["C", 0.9985, 0.8321, 0.0136], ["C", 0.9977, 0.3329, 0.0139], ["Si", 0.1664, 0.6663, 0.0555], ["Si", 0.3332, 0.0004, 0.0554], ["Si", 0.1668, 0.1666, 0.0554], ["Si", 0.3338, 0.5012, 0.0555], ["Si", 0.501, 0.8344, 0.0554], ["Si", 0.4995, 0.3339, 0.0553], ["Si", 0.6665, 0.6656, 0.0554], ["Si", 0.834, 0.0003, 0.0557], ["Si", 0.6669, 0.1667, 0.0553], ["Si", 0.8333, 0.4997, 0.0555], ["Si", 0.9995, 0.8331, 0.0555], ["Si", 0.9992, 0.3333, 0.0557], ["C", 0.1667, 0.5, 0.0695], ["C", 0.3333, 0.8333, 0.0695], ["C", 0.1667, 1.0, 0.0695], ["C", 0.3333, 0.3333, 0.0695], ["C", 0.5, 0.6667, 0.0695], ["C", 0.5, 0.1667, 0.0695], ["C", 0.6667, 0.5, 0.0695], ["C", 0.8333, 0.8333, 0.0695], ["C", 0.6667, 1.0, 0.0695], ["C", 0.8333, 0.3333, 0.0695], ["C", 0.0, 0.6667, 0.0695], ["C", 0.0, 0.1667, 0.0695], ["Si", 0.1667, 0.5, 0.1113], ["Si", 0.3333, 0.8333, 0.1113], ["Si", 0.1667, 1.0, 0.1113], ["Si", 0.3333, 0.3333, 0.1113], ["Si", 0.5, 0.6667, 0.1113], ["Si", 0.5, 0.1667, 0.1113], ["Si", 0.6667, 0.5, 0.1113], ["Si", 0.8333, 0.8333, 0.1113], ["Si", 0.6667, 1.0, 0.1113], ["Si", 0.8333, 0.3333, 0.1113], ["Si", 0.0, 0.6667, 0.1113], ["Si", 0.0, 0.1667, 0.1113], ["C", 0.1667, 0.6667, 0.1253], ["C", 0.3333, 0.0, 0.1253], ["C", 0.1667, 0.1667, 0.1253], ["C", 0.3333, 0.5, 0.1253], ["C", 0.5, 0.8333, 0.1253], ["C", 0.5, 0.3333, 0.1253], ["C", 0.6667, 0.6667, 0.1253], ["C", 0.8333, 0.0, 0.1253], ["C", 0.6667, 0.1667, 0.1253], ["C", 0.8333, 0.5, 0.1253], ["C", 0.0, 0.8333, 0.1253], ["C", 0.0, 0.3333, 0.1253], ["Si", 0.1667, 0.6667, 0.167], ["Si", 0.3333, 0.0, 0.167], ["Si", 0.1667, 0.1667, 0.167], ["Si", 0.3333, 0.5, 0.167], ["Si", 0.5, 0.8333, 0.167], ["Si", 0.5, 0.3333, 0.167], ["Si", 0.6667, 0.6667, 0.167], ["Si", 0.8333, 0.0, 0.167], ["Si", 0.6667, 0.1667, 0.167], ["Si", 0.8333, 0.5, 0.167], ["Si", 0.0, 0.8333, 0.167], ["Si", 0.0, 0.3333, 0.167], ["C", 1.0, 0.5, 0.1808], ["C", 0.1667, 0.8333, 0.1808], ["C", 0.0, 0.0, 0.1808], ["C", 0.1667, 0.3333, 0.1808], ["C", 0.3333, 0.6667, 0.1808], ["C", 0.3333, 0.1667, 0.1808], ["C", 0.5, 0.5, 0.1808], ["C", 0.6667, 0.8333, 0.1808], ["C", 0.5, 1.0, 0.1808], ["C", 0.6667, 0.3333, 0.1808], ["C", 0.8333, 0.6667, 0.1808], ["C", 0.8333, 0.1667, 0.1808], ["Si", 1.0, 0.5, 0.2227], ["Si", 0.1667, 0.8333, 0.2227], ["Si", 0.0, 0.0, 0.2227], ["Si", 0.1667, 0.3333, 0.2227], ["Si", 0.3333, 0.6667, 0.2227], ["Si", 0.3333, 0.1667, 0.2227], ["Si", 0.5, 0.5, 0.2227], ["Si", 0.6667, 0.8333, 0.2227], ["Si", 0.5, 1.0, 0.2227], ["Si", 0.6667, 0.3333, 0.2227], ["Si", 0.8333, 0.6667, 0.2227], ["Si", 0.8333, 0.1667, 0.2227], ["C", 0.1667, 0.6667, 0.2366], ["C", 0.3333, 0.0, 0.2366], ["C", 0.1667, 0.1667, 0.2366], ["C", 0.3333, 0.5, 0.2366], ["C", 0.5, 0.8333, 0.2366], ["C", 0.5, 0.3333, 0.2366], ["C", 0.6667, 0.6667, 0.2366], ["C", 0.8333, 0.0, 0.2366], ["C", 0.6667, 0.1667, 0.2366], ["C", 0.8333, 0.5, 0.2366], ["C", 0.0, 0.8333, 0.2366], ["C", 0.0, 0.3333, 0.2366], ["H", 0.1667, 0.6667, 0.2603], ["H", 0.3333, 0.0, 0.2603], ["H", 0.1667, 0.1667, 0.2603], ["H", 0.3333, 0.5, 0.2603], ["H", 0.5, 0.8333, 0.2603], ["H", 0.5, 0.3333, 0.2603], ["H", 0.6667, 0.6667, 0.2603], ["H", 0.8333, 0.0, 0.2603], ["H", 0.6667, 0.1667, 0.2603], ["H", 0.8333, 0.5, 0.2603], ["H", 0.0, 0.8333, 0.2603], ["H", 0.0, 0.3333, 0.2603], ["O", 0.9954, 0.497, 0.9625], ["Y", 0.3282, 0.016, 0.6754], ["O", 0.6895, 0.8264, 0.9647], ["O", 0.7432, 0.913, 0.9051], ["O", 0.3195, 0.2273, 0.8243], ["O", 0.0818, 0.2839, 0.8521], ["O", 0.3487, 0.6991, 0.9636], ["Y", 0.6198, 0.7108, 0.8706], ["Mg", 0.7484, 0.4964, 0.873], ["O", 0.5118, 0.5128, 0.6399], ["Y", 0.6953, 0.1398, 0.8002], ["Y", 0.875, 0.8614, 0.8002], ["Y", 0.8894, 0.5248, 0.8047], ["O", 0.0027, 0.9978, 0.9628], ["O", 0.744, 0.619, 0.7942], ["O", 0.0413, 0.6539, 0.6886], ["O", 0.5085, 0.4168, 0.7538], ["O", 0.3017, 0.0397, 0.7544], ["O", 0.9693, 0.1404, 0.725], ["O", 0.8439, 0.6727, 0.6414], ["O", 0.2735, 0.3336, 0.9117], ["Y", 0.7445, 0.9458, 0.7395], ["O", 0.7061, 0.1136, 0.8484], ["Y", 0.7256, 0.6072, 0.744], ["O", 0.337, 0.172, 0.9624], ["O", 0.1505, 0.5611, 0.9039], ["O", 0.852, 0.3144, 0.6955], ["Y", 0.0476, 0.1776, 0.9329], ["Y", 0.4882, 0.8104, 0.6758], ["O", 0.8923, 0.8471, 0.7481], ["Y", 0.4536, 0.3775, 0.6785], ["O", 0.343, 0.495, 0.7918], ["Y", 0.1591, 0.5169, 0.6738], ["O", 0.8377, 0.1609, 0.9626], ["O", 0.9446, 0.324, 0.7907], ["O", 0.2706, 0.254, 0.7101], ["O", 0.4852, 0.5027, 0.9619], ["Y", 0.565, 0.8802, 0.9352], ["Y", 0.1376, 0.6974, 0.7327], ["Mg", 0.6602, 0.145, 0.7021], ["Y", 0.5319, 0.1308, 0.8707], ["O", 0.1766, 0.8554, 0.6409], ["O", 0.9901, 0.4863, 0.6402], ["O", 0.9363, 0.534, 0.8539], ["O", 0.3592, 0.874, 0.7058], ["O", 0.3873, 0.1699, 0.9], ["O", 0.1431, 0.8102, 0.9044], ["Y", 0.523, 0.4267, 0.8077], ["Y", 0.3668, 0.5347, 0.7405], ["O", 0.511, 0.209, 0.6987], ["O", 0.3027, 0.9569, 0.8527], ["Y", 0.8196, 0.3231, 0.9358], ["O", 0.6548, 0.331, 0.9637], ["O", 0.5847, 0.7126, 0.745], ["O", 0.678, 0.9715, 0.6963], ["Y", 0.1013, 0.0447, 0.7418], ["Y", 0.4999, 0.3458, 0.9324], ["Mg", 0.4271, 0.2311, 0.7359], ["Y", 0.8493, 0.8145, 0.9333], ["O", 0.6545, 0.8202, 0.6419], ["O", 0.494, 0.0078, 0.9628], ["O", 0.3946, 0.5725, 0.6908], ["O", 0.8331, 0.8711, 0.8469], ["Y", 0.2491, 0.2185, 0.8718], ["O", 0.6568, 0.3409, 0.6418], ["O", 0.6786, 0.3351, 0.9006], ["Y", 0.3148, 0.7632, 0.8773], ["O", 0.0459, 0.8073, 0.8154], ["O", 0.1606, 0.8255, 0.9641], ["O", 0.4887, 0.9903, 0.6441], ["O", 0.3162, 0.6688, 0.6414], ["O", 0.1477, 0.3277, 0.6449], ["Y", 0.8238, 0.4737, 0.6736], ["O", 0.4647, 0.9579, 0.9024], ["O", 0.9868, 0.9879, 0.6426], ["O", 0.8373, 0.6547, 0.963], ["Mg", 0.6774, 0.6701, 0.6602], ["O", 0.3288, 0.7359, 0.759], ["Y", 0.017, 0.8196, 0.8667], ["O", 0.6833, 0.5566, 0.6938], ["Mg", 0.0197, 0.4173, 0.8743], ["O", 0.1058, 0.9671, 0.6943], ["O", 0.8133, 0.6833, 0.8929], ["Mg", 0.0145, 0.8078, 0.666], ["O", 0.1416, 0.4935, 0.7238], ["Y", 0.4709, 0.7645, 0.797], ["Y", 0.267, 0.0041, 0.8073], ["O", 0.9266, 0.2515, 0.9037], ["O", 0.0737, 0.0825, 0.7887], ["Y", 0.309, 0.99, 0.9325], ["O", 0.452, 0.7351, 0.8442], ["O", 0.459, 0.9751, 0.7956], ["O", 0.672, 0.1224, 0.7469], ["O", 0.9201, 0.5463, 0.7533], ["Mg", 0.4349, 0.9565, 0.7503], ["Y", 0.1384, 0.3002, 0.8061], ["Y", 0.3007, 0.5235, 0.9332], ["O", 0.708, 0.9324, 0.7898], ["Mg", 0.0898, 0.6642, 0.9359], ["O", 0.0514, 0.0362, 0.8917], ["Y", 0.0643, 0.1429, 0.6798], ["Y", 0.8652, 0.0721, 0.8696], ["O", 0.6696, 0.3325, 0.8098], ["Y", 0.9268, 0.3291, 0.7407], ["O", 0.3324, 0.1869, 0.6436], ["O", 0.4586, 0.692, 0.9046], ["O", 0.5736, 0.495, 0.8553], ["O", 0.1606, 0.3442, 0.965]]}, "structure_after_r2scan": {"lattice_angstrom": [[9.228, 5.328, 0.0], [-9.228, 5.328, 0.0], [0.0, 0.0, 45.229]], "sites_fractional": [["Si", 0.9985, 0.5003, 0.6052], ["Si", 0.17, 0.8368, 0.6059], ["Si", 0.9999, 0.9978, 0.6074], ["Si", 0.1659, 0.3318, 0.608], ["Si", 0.3299, 0.6663, 0.606], ["Si", 0.333, 0.1699, 0.6077], ["Si", 0.5014, 0.5016, 0.605], ["Si", 0.6628, 0.8292, 0.6063], ["Si", 0.4975, 0.9964, 0.608], ["Si", 0.6636, 0.3366, 0.607], ["Si", 0.8372, 0.6681, 0.6056], ["Si", 0.8325, 0.1667, 0.5987], ["C", 0.1651, 0.6672, 0.5917], ["C", 0.3364, 0.0043, 0.5927], ["C", 0.165, 0.1663, 0.5934], ["C", 0.3308, 0.4987, 0.5928], ["C", 0.4988, 0.8327, 0.5924], ["C", 0.4979, 0.3329, 0.5919], ["C", 0.6695, 0.668, 0.5916], ["C", 0.832, 0.9984, 0.5929], ["C", 0.6645, 0.1668, 0.5935], ["C", 0.832, 0.4994, 0.5919], ["C", 0.0015, 0.8348, 0.592], ["C", 0.0012, 0.3332, 0.592], ["Si", 0.1663, 0.6672, 0.5503], ["Si", 0.334, 0.0009, 0.5509], ["Si", 0.167, 0.1667, 0.5511], ["Si", 0.3326, 0.4992, 0.5508], ["Si", 0.4991, 0.8328, 0.5507], ["Si", 0.4994, 0.333, 0.5505], ["Si", 0.6671, 0.6667, 0.5502], ["Si", 0.8332, 0.999, 0.5499], ["Si", 0.6653, 0.1665, 0.5501], ["Si", 0.8328, 0.5004, 0.5504], ["Si", 0.0006, 0.8337, 0.5505], ["Si", 0.0011, 0.3337, 0.5496], ["C", 0.1667, 0.5, 0.5364], ["C", 0.3333, 0.8333, 0.5364], ["C", 0.1667, 1.0, 0.5364], ["C", 0.3333, 0.3333, 0.5364], ["C", 0.5, 0.6667, 0.5364], ["C", 0.5, 0.1667, 0.5364], ["C", 0.6667, 0.5, 0.5364], ["C", 0.8333, 0.8333, 0.5364], ["C", 0.6667, 1.0, 0.5364], ["C", 0.8333, 0.3333, 0.5364], ["C", 0.0, 0.6667, 0.5364], ["C", 0.0, 0.1667, 0.5364], ["Si", 0.1667, 0.5, 0.4946], ["Si", 0.3333, 0.8333, 0.4946], ["Si", 0.1667, 1.0, 0.4946], ["Si", 0.3333, 0.3333, 0.4946], ["Si", 0.5, 0.6667, 0.4946], ["Si", 0.5, 0.1667, 0.4946], ["Si", 0.6667, 0.5, 0.4946], ["Si", 0.8333, 0.8333, 0.4946], ["Si", 0.6667, 1.0, 0.4946], ["Si", 0.8333, 0.3333, 0.4946], ["Si", 0.0, 0.6667, 0.4946], ["Si", 0.0, 0.1667, 0.4946], ["C", 0.1667, 0.6667, 0.4806], ["C", 0.3333, 0.0, 0.4806], ["C", 0.1667, 0.1667, 0.4806], ["C", 0.3333, 0.5, 0.4806], ["C", 0.5, 0.8333, 0.4806], ["C", 0.5, 0.3333, 0.4806], ["C", 0.6667, 0.6667, 0.4806], ["C", 0.8333, 0.0, 0.4806], ["C", 0.6667, 0.1667, 0.4806], ["C", 0.8333, 0.5, 0.4806], ["C", 0.0, 0.8333, 0.4806], ["C", 0.0, 0.3333, 0.4806], ["Si", 0.1667, 0.6667, 0.4389], ["Si", 0.3333, 0.0, 0.4389], ["Si", 0.1667, 0.1667, 0.4389], ["Si", 0.3333, 0.5, 0.4389], ["Si", 0.5, 0.8333, 0.4389], ["Si", 0.5, 0.3333, 0.4389], ["Si", 0.6667, 0.6667, 0.4389], ["Si", 0.8333, 0.0, 0.4389], ["Si", 0.6667, 0.1667, 0.4389], ["Si", 0.8333, 0.5, 0.4389], ["Si", 0.0, 0.8333, 0.4389], ["Si", 0.0, 0.3333, 0.4389], ["C", 1.0, 0.5, 0.4251], ["C", 0.1667, 0.8333, 0.4251], ["C", 0.0, 0.0, 0.4251], ["C", 0.1667, 0.3333, 0.4251], ["C", 0.3333, 0.6667, 0.4251], ["C", 0.3333, 0.1667, 0.4251], ["C", 0.5, 0.5, 0.4251], ["C", 0.6667, 0.8333, 0.4251], ["C", 0.5, 1.0, 0.4251], ["C", 0.6667, 0.3333, 0.4251], ["C", 0.8333, 0.6667, 0.4251], ["C", 0.8333, 0.1667, 0.4251], ["Si", 1.0, 0.5, 0.3832], ["Si", 0.1667, 0.8333, 0.3832], ["Si", 0.0, 0.0, 0.3832], ["Si", 0.1667, 0.3333, 0.3832], ["Si", 0.3333, 0.6667, 0.3832], ["Si", 0.3333, 0.1667, 0.3832], ["Si", 0.5, 0.5, 0.3832], ["Si", 0.6667, 0.8333, 0.3832], ["Si", 0.5, 1.0, 0.3832], ["Si", 0.6667, 0.3333, 0.3832], ["Si", 0.8333, 0.6667, 0.3832], ["Si", 0.8333, 0.1667, 0.3832], ["C", 0.1667, 0.6667, 0.3693], ["C", 0.3333, 0.0, 0.3693], ["C", 0.1667, 0.1667, 0.3693], ["C", 0.3333, 0.5, 0.3693], ["C", 0.5, 0.8333, 0.3693], ["C", 0.5, 0.3333, 0.3693], ["C", 0.6667, 0.6667, 0.3693], ["C", 0.8333, 0.0, 0.3693], ["C", 0.6667, 0.1667, 0.3693], ["C", 0.8333, 0.5, 0.3693], ["C", 0.0, 0.8333, 0.3693], ["C", 0.0, 0.3333, 0.3693], ["H", 0.1667, 0.6667, 0.3456], ["H", 0.3333, 0.0, 0.3456], ["H", 0.1667, 0.1667, 0.3456], ["H", 0.3333, 0.5, 0.3456], ["H", 0.5, 0.8333, 0.3456], ["H", 0.5, 0.3333, 0.3456], ["H", 0.6667, 0.6667, 0.3456], ["H", 0.8333, 0.0, 0.3456], ["H", 0.6667, 0.1667, 0.3456], ["H", 0.8333, 0.5, 0.3456], ["H", 0.0, 0.8333, 0.3456], ["H", 0.0, 0.3333, 0.3456], ["Si", 0.0003, 0.5011, 0.9999], ["Si", 0.164, 0.8332, 0.9997], ["Si", 0.0019, 0.0004, 0.9999], ["Si", 0.1672, 0.3376, 0.9999], ["Si", 0.3318, 0.6718, 0.9998], ["Si", 0.335, 0.1682, 0.9988], ["Si", 0.5005, 0.5011, 0.9996], ["Si", 0.6711, 0.8283, 0.0008], ["Si", 0.4994, 1.0, 0.9996], ["Si", 0.667, 0.3313, 0.0005], ["Si", 0.8305, 0.6596, 0.0003], ["Si", 0.8309, 0.1616, 0.9994], ["C", 0.1652, 0.6676, 0.0141], ["C", 0.3324, 0.0002, 0.0132], ["C", 0.1684, 0.1689, 0.0129], ["C", 0.3341, 0.5037, 0.0133], ["C", 0.503, 0.834, 0.0131], ["C", 0.5003, 0.3336, 0.0133], ["C", 0.6662, 0.6625, 0.0147], ["C", 0.8349, 0.9991, 0.0138], ["C", 0.6664, 0.1646, 0.0138], ["C", 0.8334, 0.4967, 0.0144], ["C", 0.9978, 0.832, 0.0135], ["C", 0.9977, 0.3318, 0.0131], ["Si", 0.1661, 0.6667, 0.0556], ["Si", 0.3331, 0.0002, 0.0552], ["Si", 0.1671, 0.167, 0.0552], ["Si", 0.3336, 0.501, 0.0553], ["Si", 0.5006, 0.8334, 0.0553], ["Si", 0.4999, 0.3333, 0.0553], ["Si", 0.6663, 0.6656, 0.0559], ["Si", 0.8337, 1.0, 0.0556], ["Si", 0.6667, 0.1662, 0.0555], ["Si", 0.8334, 0.4993, 0.0557], ["Si", 0.9995, 0.833, 0.0554], ["Si", 0.9991, 0.3329, 0.0552], ["C", 0.1667, 0.5, 0.0695], ["C", 0.3333, 0.8333, 0.0695], ["C", 0.1667, 1.0, 0.0695], ["C", 0.3333, 0.3333, 0.0695], ["C", 0.5, 0.6667, 0.0695], ["C", 0.5, 0.1667, 0.0695], ["C", 0.6667, 0.5, 0.0695], ["C", 0.8333, 0.8333, 0.0695], ["C", 0.6667, 1.0, 0.0695], ["C", 0.8333, 0.3333, 0.0695], ["C", 0.0, 0.6667, 0.0695], ["C", 0.0, 0.1667, 0.0695], ["Si", 0.1667, 0.5, 0.1113], ["Si", 0.3333, 0.8333, 0.1113], ["Si", 0.1667, 1.0, 0.1113], ["Si", 0.3333, 0.3333, 0.1113], ["Si", 0.5, 0.6667, 0.1113], ["Si", 0.5, 0.1667, 0.1113], ["Si", 0.6667, 0.5, 0.1113], ["Si", 0.8333, 0.8333, 0.1113], ["Si", 0.6667, 1.0, 0.1113], ["Si", 0.8333, 0.3333, 0.1113], ["Si", 0.0, 0.6667, 0.1113], ["Si", 0.0, 0.1667, 0.1113], ["C", 0.1667, 0.6667, 0.1253], ["C", 0.3333, 0.0, 0.1253], ["C", 0.1667, 0.1667, 0.1253], ["C", 0.3333, 0.5, 0.1253], ["C", 0.5, 0.8333, 0.1253], ["C", 0.5, 0.3333, 0.1253], ["C", 0.6667, 0.6667, 0.1253], ["C", 0.8333, 0.0, 0.1253], ["C", 0.6667, 0.1667, 0.1253], ["C", 0.8333, 0.5, 0.1253], ["C", 0.0, 0.8333, 0.1253], ["C", 0.0, 0.3333, 0.1253], ["Si", 0.1667, 0.6667, 0.167], ["Si", 0.3333, 0.0, 0.167], ["Si", 0.1667, 0.1667, 0.167], ["Si", 0.3333, 0.5, 0.167], ["Si", 0.5, 0.8333, 0.167], ["Si", 0.5, 0.3333, 0.167], ["Si", 0.6667, 0.6667, 0.167], ["Si", 0.8333, 0.0, 0.167], ["Si", 0.6667, 0.1667, 0.167], ["Si", 0.8333, 0.5, 0.167], ["Si", 0.0, 0.8333, 0.167], ["Si", 0.0, 0.3333, 0.167], ["C", 1.0, 0.5, 0.1808], ["C", 0.1667, 0.8333, 0.1808], ["C", 0.0, 0.0, 0.1808], ["C", 0.1667, 0.3333, 0.1808], ["C", 0.3333, 0.6667, 0.1808], ["C", 0.3333, 0.1667, 0.1808], ["C", 0.5, 0.5, 0.1808], ["C", 0.6667, 0.8333, 0.1808], ["C", 0.5, 1.0, 0.1808], ["C", 0.6667, 0.3333, 0.1808], ["C", 0.8333, 0.6667, 0.1808], ["C", 0.8333, 0.1667, 0.1808], ["Si", 1.0, 0.5, 0.2227], ["Si", 0.1667, 0.8333, 0.2227], ["Si", 0.0, 0.0, 0.2227], ["Si", 0.1667, 0.3333, 0.2227], ["Si", 0.3333, 0.6667, 0.2227], ["Si", 0.3333, 0.1667, 0.2227], ["Si", 0.5, 0.5, 0.2227], ["Si", 0.6667, 0.8333, 0.2227], ["Si", 0.5, 1.0, 0.2227], ["Si", 0.6667, 0.3333, 0.2227], ["Si", 0.8333, 0.6667, 0.2227], ["Si", 0.8333, 0.1667, 0.2227], ["C", 0.1667, 0.6667, 0.2366], ["C", 0.3333, 0.0, 0.2366], ["C", 0.1667, 0.1667, 0.2366], ["C", 0.3333, 0.5, 0.2366], ["C", 0.5, 0.8333, 0.2366], ["C", 0.5, 0.3333, 0.2366], ["C", 0.6667, 0.6667, 0.2366], ["C", 0.8333, 0.0, 0.2366], ["C", 0.6667, 0.1667, 0.2366], ["C", 0.8333, 0.5, 0.2366], ["C", 0.0, 0.8333, 0.2366], ["C", 0.0, 0.3333, 0.2366], ["H", 0.1667, 0.6667, 0.2603], ["H", 0.3333, 0.0, 0.2603], ["H", 0.1667, 0.1667, 0.2603], ["H", 0.3333, 0.5, 0.2603], ["H", 0.5, 0.8333, 0.2603], ["H", 0.5, 0.3333, 0.2603], ["H", 0.6667, 0.6667, 0.2603], ["H", 0.8333, 0.0, 0.2603], ["H", 0.6667, 0.1667, 0.2603], ["H", 0.8333, 0.5, 0.2603], ["H", 0.0, 0.8333, 0.2603], ["H", 0.0, 0.3333, 0.2603], ["O", 0.0022, 0.5055, 0.9632], ["Y", 0.3374, 0.0094, 0.6753], ["O", 0.6881, 0.8189, 0.9649], ["O", 0.798, 0.9404, 0.9066], ["O", 0.3442, 0.2306, 0.8234], ["O", 0.1149, 0.2943, 0.8519], ["O", 0.3226, 0.6852, 0.9636], ["Y", 0.6547, 0.7212, 0.8709], ["Mg", 0.778, 0.5047, 0.8739], ["O", 0.5149, 0.5104, 0.6404], ["Y", 0.7174, 0.1359, 0.8008], ["Y", 0.9024, 0.8614, 0.8007], ["Y", 0.9094, 0.5168, 0.8061], ["O", 0.0072, 0.0034, 0.9632], ["O", 0.7697, 0.6175, 0.7956], ["O", 0.0466, 0.6509, 0.6901], ["O", 0.5351, 0.412, 0.7559], ["O", 0.3216, 0.0383, 0.7548], ["O", 0.9877, 0.1382, 0.7246], ["O", 0.8461, 0.6708, 0.6423], ["O", 0.3077, 0.3452, 0.9122], ["Y", 0.7645, 0.9421, 0.74], ["O", 0.7318, 0.1112, 0.849], ["Y", 0.748, 0.6036, 0.7452], ["O", 0.3427, 0.1728, 0.962], ["O", 0.1966, 0.5706, 0.9035], ["O", 0.8669, 0.3138, 0.6957], ["Y", 0.0827, 0.1834, 0.9313], ["Y", 0.4969, 0.8092, 0.6754], ["O", 0.9147, 0.8444, 0.7486], ["Y", 0.4718, 0.3686, 0.6774], ["O", 0.3647, 0.4955, 0.7915], ["Y", 0.1659, 0.5161, 0.6735], ["O", 0.8236, 0.1506, 0.9625], ["O", 0.964, 0.3217, 0.7911], ["O", 0.2943, 0.2585, 0.7112], ["O", 0.4974, 0.5002, 0.9631], ["Y", 0.6246, 0.9287, 0.9343], ["Y", 0.1542, 0.6935, 0.7333], ["Mg", 0.6777, 0.1422, 0.7026], ["Y", 0.5626, 0.1442, 0.8699], ["O", 0.1796, 0.8509, 0.6414], ["O", 0.9959, 0.4864, 0.6406], ["O", 0.9625, 0.5335, 0.8546], ["O", 0.3646, 0.8664, 0.7059], ["O", 0.416, 0.1778, 0.9], ["O", 0.1785, 0.8089, 0.9046], ["Y", 0.5473, 0.4282, 0.8082], ["Y", 0.388, 0.5351, 0.7399], ["O", 0.526, 0.2018, 0.6988], ["O", 0.3344, 0.9657, 0.8529], ["Y", 0.8447, 0.3325, 0.9359], ["O", 0.6681, 0.3255, 0.9641], ["O", 0.6063, 0.7091, 0.7484], ["O", 0.6848, 0.9629, 0.6979], ["Y", 0.121, 0.0451, 0.7419], ["Y", 0.5228, 0.3495, 0.9331], ["Mg", 0.4478, 0.2299, 0.7362], ["Y", 0.8678, 0.8103, 0.9357], ["O", 0.6602, 0.8189, 0.6421], ["O", 0.4973, 0.9998, 0.9633], ["O", 0.4178, 0.5817, 0.6913], ["O", 0.8653, 0.8791, 0.8474], ["Y", 0.2895, 0.2378, 0.8712], ["O", 0.657, 0.3402, 0.6427], ["O", 0.7048, 0.3426, 0.9013], ["Y", 0.3551, 0.7751, 0.878], ["O", 0.0749, 0.8131, 0.8167], ["O", 0.1606, 0.8328, 0.9634], ["O", 0.4956, 0.9897, 0.6441], ["O", 0.3209, 0.667, 0.6418], ["O", 0.1529, 0.3286, 0.6449], ["Y", 0.8327, 0.4712, 0.6738], ["O", 0.4994, 0.9756, 0.9023], ["O", 0.9917, 0.9886, 0.6433], ["O", 0.8235, 0.6437, 0.9647], ["Mg", 0.6784, 0.6667, 0.6616], ["O", 0.3492, 0.7331, 0.7589], ["Y", 0.0536, 0.831, 0.8679], ["O", 0.6927, 0.5514, 0.6949], ["Mg", 0.0571, 0.428, 0.8754], ["O", 0.1208, 0.968, 0.6945], ["O", 0.8433, 0.6927, 0.8935], ["Mg", 0.0196, 0.8055, 0.6668], ["O", 0.159, 0.492, 0.7237], ["Y", 0.4967, 0.7619, 0.7965], ["Y", 0.2937, 0.006, 0.8076], ["O", 0.9583, 0.2615, 0.9043], ["O", 0.0942, 0.0835, 0.7886], ["Y", 0.3294, 0.9945, 0.9321], ["O", 0.4838, 0.7363, 0.8441], ["O", 0.4822, 0.9722, 0.7955], ["O", 0.6941, 0.1216, 0.7474], ["O", 0.9374, 0.5402, 0.7546], ["Mg", 0.4524, 0.9531, 0.7502], ["Y", 0.1625, 0.3019, 0.8056], ["Y", 0.3465, 0.5401, 0.9337], ["O", 0.7348, 0.9338, 0.7903], ["Mg", 0.1457, 0.6693, 0.9388], ["O", 0.096, 0.0502, 0.8901], ["Y", 0.087, 0.1458, 0.6793], ["Y", 0.9024, 0.0843, 0.8689], ["O", 0.6886, 0.3271, 0.8133], ["Y", 0.9441, 0.3266, 0.7409], ["O", 0.3318, 0.1811, 0.6444], ["O", 0.5086, 0.7194, 0.9067], ["O", 0.5967, 0.4986, 0.8567], ["O", 0.1691, 0.3505, 0.9638]]}, "definitions": "The barrier for holes is the channel's valence edge less the insulator's, and that for electrons is the insulator's conduction edge less the channel's. By our own rule, the glass's valence edge passes over one filled level for every 20 anions, which in oxides usually puts it 0.2 to 0.7 eV under the highest, and with nitrogen can put it further. Its conduction edge passes over up to as many empty levels that are spread over fewer than ten atoms.", "notes_on_the_results": {"known_limit": "Against 12 measured cases on GaN and SiC, ten of this method's conduction edges were within about 0.8 eV, as often high as low. MgO's was about 3 eV too low, and that of an oxide of Al and Ti 1.5 eV too high. So a change in the barrier for electrons between insulators was no better than predicting none. "}, "run_times": ["r²SCAN and HSE06 on the channel's crystal (8 atoms): 8 s on 16 vCPUs (Intel Xeon).", "melt, quench and vibrations of the glass with PET-MAD, 6 runs (108 atoms): 1,664 to 1,764 s each on 4 vCPUs (AMD EPYC).", "r²SCAN relaxation of the glass in the DFT code, 6 runs (108 atoms): 193 to 602 s each on 16 vCPUs (AMD EPYC, Intel Xeon).", "levels of the glass in the DFT code, once with HSE06 and twice with dielectric-dependent PBE0, 6 runs (108 atoms): 225 to 496 s each on 16 vCPUs (AMD EPYC, Intel Xeon).", "melt and quench of the insulator on the channel with PET-MAD, 10 runs (276 atoms): 1,029 to 1,886 s each on 16 vCPUs (AMD EPYC).", "r²SCAN relaxation of the stack in the DFT code, 10 runs (372 atoms): 174 to 323 s each on 16 vCPUs (AMD EPYC)."]}